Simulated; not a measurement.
{"material": "amorphous HfSiO₄ on monolayer WSe₂", "family": "amorphous insulators on monolayer channels", "design": {"channel": "WSe2", "host": "Hf", "guest": "Si", "share": 0.5, "nitrogen": 0}, "what": "one cell of amorphous HfSiO₄", "formula": "Hf18O72Si18", "method": "Quenched from the melt with the learned potential PET-MAD, which also gave the vibrations, and relaxed with its cell in r²SCAN (our DFT code). The gap with vibrations is from one snapshot, so its difference from the gap at rest is noisy. A gap is at Γ. It passes over one filled level for every 20 anions, and up to as many empty ones that are spread over fewer than ten atoms. The optical permittivity is from r²SCAN in VASP.", "check_against_measurements": {"summary": "This method failed its check, against 20 barriers for holes by photoemission on MoS₂ and WS₂ of one or more layers. A change of insulator was 1.31 eV off (root mean square), where 0.5 was allowed and predicting no change gives 1.28. The values were 1.0 eV off, and the worst, one each of TiO₂ and ZnO, 2.5 eV. Three changes of channel on silica were 0.95 eV off, against 0.57. Six conduction edges by internal photoemission were from 0.4 eV too low to 1.4 eV too high. These figures are from before hydrogen was tethered to the anions in the melt. The channel's gap, which the barrier for electrons subtracts, is unchecked, as are the density, the permittivity and the bonds.", "properties": {}}, "caveats": ["By our own rule, a cell is partly crystallised if its cations' strongest Bragg peak is over half a perfect crystal's. Glassy ones have 0.15 to 0.4 of it, and some lie between.", "The hybrid's gaps of these glasses can miss those of real films by about 2 eV either way. Silica's is 9.9 eV against a measured 8.9 (Afanas'ev and Stesmans, 2000)."], "quench_ps": 13.8, "partly_crystallised": false, "density_g_cm3": 5.406, "optical_permittivity_zz": 3.015, "gap_ev": {"r2scan": 5.125, "hse06": 6.251, "dielectric_dependent_pbe0": 7.815, "dielectric_dependent_pbe0_with_vibrations": 7.986}, "cations": {"Hf": {"anions_around": 5.944, "median_bond_angstrom": 2.087}, "Si": {"anions_around": 4.0, "median_bond_angstrom": 1.622}}, "largest_force_left_ev_angstrom": 0.033, "structure_from_learned_potential": {"lattice_angstrom": [[11.573, 0.0, 0.0], [0.0, 11.573, 0.0], [0.0, 0.0, 11.573]], "sites_fractional": [["Si", 0.6299, 0.6557, 0.2128], ["Hf", 0.8896, 0.6037, 0.1482], ["Si", 0.8905, 0.4114, 0.3943], ["O", 0.3202, 0.7864, 0.4408], ["Hf", 0.976, 0.0246, 0.6735], ["O", 0.6326, 0.5164, 0.2176], ["Hf", 0.6703, 0.639, 0.68], ["O", 0.7465, 0.1012, 0.5188], ["O", 0.7158, 0.5563, 0.8199], ["O", 0.1907, 0.8932, 0.8958], ["O", 0.5584, 0.764, 0.706], ["Si", 0.5539, 0.8805, 0.6291], ["O", 0.5282, 0.1888, 0.7716], ["O", 0.9483, 0.0321, 0.2678], ["O", 0.7263, 0.2118, 0.2773], ["O", 0.0589, 0.3559, 0.7236], ["O", 0.2744, 0.1444, 0.1534], ["O", 0.6093, 0.9872, 0.7064], ["Hf", 0.2111, 0.2419, 0.0161], ["Si", 0.2796, 0.6553, 0.4238], ["Hf", 0.3143, 0.2685, 0.2707], ["Hf", 0.971, 0.0747, 0.9954], ["O", 0.8639, 0.2077, 0.002], ["O", 0.1437, 0.0233, 0.7142], ["Si", 0.7382, 0.2319, 0.9513], ["O", 0.8091, 0.7694, 0.7746], ["O", 0.504, 0.0934, 0.0275], ["Hf", 0.8075, 0.8665, 0.9174], ["Si", 0.3447, 0.4335, 0.5233], ["O", 0.6234, 0.8588, 0.5117], ["O", 0.5868, 0.6966, 0.0821], ["O", 0.626, 0.8996, 0.1637], ["O", 0.4206, 0.915, 0.5995], ["O", 0.5526, 0.7211, 0.3084], ["O", 0.7627, 0.7082, 0.2338], ["Si", 0.6402, 0.3995, 0.517], ["O", 0.8075, 0.5109, 0.0308], ["Si", 0.0622, 0.434, 0.8457], ["O", 0.398, 0.284, 0.9756], ["Si", 0.568, 0.8341, 0.0549], ["Si", 0.2164, 0.0145, 0.832], ["O", 0.9186, 0.8801, 0.6103], ["O", 0.2447, 0.0013, 0.4934], ["O", 0.067, 0.1823, 0.1032], ["O", 0.5485, 0.3562, 0.4168], ["Si", 0.5005, 0.2271, 0.0585], ["Si", 0.1583, 0.1096, 0.4895], ["O", 0.3109, 0.7025, 0.8136], ["O", 0.1899, 0.2126, 0.5774], ["O", 0.3134, 0.3648, 0.4079], ["O", 0.2889, 0.5875, 0.9924], ["Si", 0.3547, 0.9176, 0.4752], ["O", 0.6092, 0.5214, 0.5745], ["O", 0.1731, 0.9092, 0.2687], ["O", 0.9368, 0.9733, 0.853], ["O", 0.671, 0.3092, 0.6166], ["O", 0.7546, 0.9542, 0.3309], ["O", 0.1843, 0.1659, 0.3595], ["O", 0.6305, 0.8862, 0.9359], ["O", 0.3984, 0.4895, 0.8183], ["O", 0.0243, 0.0775, 0.5077], ["Hf", 0.8349, 0.1243, 0.3753], ["O", 0.8985, 0.4884, 0.2783], ["O", 0.7478, 0.4133, 0.4203], ["Hf", 0.5922, 0.8844, 0.3457], ["Si", 0.2926, 0.5706, 0.8499], ["Hf", 0.0706, 0.5505, 0.5962], ["O", 0.8338, 0.9834, 0.0573], ["O", 0.1606, 0.5313, 0.8052], ["O", 0.0492, 0.5613, 0.1085], ["O", 0.924, 0.2765, 0.3872], ["O", 0.6963, 0.1197, 0.8771], ["O", 0.4232, 0.3638, 0.6138], ["Hf", 0.2917, 0.7823, 0.9646], ["Si", 0.7999, 0.4768, 0.896], ["Hf", 0.2076, 0.5534, 0.1433], ["O", 0.1507, 0.112, 0.9155], ["O", 0.2427, 0.3759, 0.1604], ["O", 0.267, 0.613, 0.291], ["O", 0.0645, 0.947, 0.0899], ["O", 0.9596, 0.4719, 0.5013], ["O", 0.9844, 0.7751, 0.2197], ["O", 0.8684, 0.1488, 0.7117], ["O", 0.4334, 0.8551, 0.0206], ["O", 0.9349, 0.4862, 0.8491], ["O", 0.1884, 0.7474, 0.1051], ["Hf", 0.7035, 0.1517, 0.6744], ["Hf", 0.1148, 0.067, 0.2273], ["Hf", 0.5265, 0.0375, 0.8653], ["Si", 0.1818, 0.3111, 0.6711], ["O", 0.1135, 0.3702, 0.9552], ["O", 0.2631, 0.2801, 0.7796], ["O", 0.2178, 0.4321, 0.6], ["O", 0.1543, 0.6382, 0.4848], ["O", 0.4436, 0.9656, 0.3772], ["O", 0.8515, 0.7598, 0.0374], ["Hf", 0.6336, 0.3513, 0.2699], ["Hf", 0.4272, 0.3244, 0.7809], ["O", 0.6344, 0.275, 0.045], ["O", 0.7501, 0.3468, 0.8712], ["Hf", 0.8373, 0.8824, 0.1973], ["O", 0.3558, 0.0299, 0.8313], ["Si", 0.8881, 0.7541, 0.6573], ["Si", 0.1029, 0.836, 0.1731], ["O", 0.0027, 0.6779, 0.6805], ["O", 0.4789, 0.2717, 0.1955], ["O", 0.8016, 0.6776, 0.579], ["O", 0.3669, 0.5677, 0.4948]]}, "structure_after_r2scan": {"lattice_angstrom": [[11.425, -0.181, -0.366], [-0.181, 11.407, 0.082], [-0.366, 0.082, 11.493]], "sites_fractional": [["Si", 0.6227, 0.6555, 0.2212], ["Hf", 0.8752, 0.5934, 0.1388], ["Si", 0.8864, 0.4052, 0.3882], ["O", 0.3464, 0.8015, 0.4414], ["Hf", 0.958, 0.0229, 0.6711], ["O", 0.6088, 0.5162, 0.2293], ["Hf", 0.6582, 0.6338, 0.6659], ["O", 0.8127, 0.1013, 0.5772], ["O", 0.6995, 0.5359, 0.805], ["O", 0.184, 0.8925, 0.8876], ["O", 0.5552, 0.7655, 0.6951], ["Si", 0.5655, 0.8928, 0.6335], ["O", 0.5341, 0.1928, 0.7842], ["O", 0.9458, 0.0373, 0.2628], ["O", 0.7308, 0.1975, 0.3051], ["O", 0.0515, 0.3654, 0.7064], ["O", 0.2769, 0.1508, 0.1558], ["O", 0.6309, 0.9922, 0.7217], ["Hf", 0.2098, 0.2487, 0.0128], ["Si", 0.2929, 0.6709, 0.428], ["Hf", 0.3308, 0.2729, 0.2778], ["Hf", 0.958, 0.0783, 0.966], ["O", 0.8605, 0.2026, 0.0352], ["O", 0.1323, 0.0273, 0.7041], ["Si", 0.7385, 0.2297, 0.9725], ["O", 0.7963, 0.7515, 0.7536], ["O", 0.5071, 0.0923, 0.0305], ["Hf", 0.8015, 0.8403, 0.9056], ["Si", 0.3464, 0.4421, 0.5262], ["O", 0.6308, 0.8806, 0.5161], ["O", 0.5709, 0.6958, 0.0885], ["O", 0.6375, 0.9021, 0.165], ["O", 0.4359, 0.944, 0.6035], ["O", 0.5585, 0.7315, 0.3152], ["O", 0.7631, 0.7007, 0.2273], ["Si", 0.6364, 0.3821, 0.5161], ["O", 0.8001, 0.4857, 0.0202], ["Si", 0.0574, 0.4408, 0.8313], ["O", 0.3995, 0.2842, 0.9757], ["Si", 0.5651, 0.8345, 0.057], ["Si", 0.2091, 0.0179, 0.8252], ["O", 0.9124, 0.874, 0.5974], ["O", 0.2482, 0.0071, 0.4956], ["O", 0.0666, 0.1836, 0.0856], ["O", 0.5508, 0.3334, 0.4069], ["Si", 0.5019, 0.2267, 0.0633], ["Si", 0.1573, 0.1115, 0.4852], ["O", 0.3209, 0.7099, 0.8211], ["O", 0.1826, 0.2196, 0.5723], ["O", 0.3121, 0.3799, 0.4057], ["O", 0.2771, 0.5893, 0.9946], ["Si", 0.3655, 0.9384, 0.4759], ["O", 0.5992, 0.5048, 0.5652], ["O", 0.1704, 0.9112, 0.264], ["O", 0.9299, 0.9403, 0.8387], ["O", 0.673, 0.2915, 0.6183], ["O", 0.7626, 0.9545, 0.3483], ["O", 0.1865, 0.1697, 0.3563], ["O", 0.6231, 0.8746, 0.9349], ["O", 0.3958, 0.4912, 0.8263], ["O", 0.0225, 0.0701, 0.4966], ["Hf", 0.8561, 0.115, 0.3981], ["O", 0.8406, 0.4449, 0.2559], ["O", 0.7529, 0.4049, 0.4379], ["Hf", 0.5921, 0.8988, 0.3486], ["Si", 0.2934, 0.5753, 0.8533], ["Hf", 0.0775, 0.5631, 0.5811], ["O", 0.8391, 0.9603, 0.0422], ["O", 0.1579, 0.5415, 0.7934], ["O", 0.0402, 0.547, 0.1526], ["O", 0.9382, 0.2767, 0.4022], ["O", 0.6971, 0.1116, 0.9012], ["O", 0.422, 0.3638, 0.6187], ["Hf", 0.2845, 0.7854, 0.9682], ["Si", 0.7941, 0.4643, 0.8828], ["Hf", 0.2054, 0.5552, 0.1521], ["O", 0.1493, 0.1147, 0.9073], ["O", 0.2542, 0.3805, 0.1607], ["O", 0.2768, 0.6237, 0.2956], ["O", 0.0661, 0.9545, 0.0759], ["O", 0.972, 0.4972, 0.4606], ["O", 0.9736, 0.7817, 0.2053], ["O", 0.8973, 0.1472, 0.7899], ["O", 0.4286, 0.8663, 0.0301], ["O", 0.9268, 0.485, 0.8369], ["O", 0.1752, 0.7452, 0.1007], ["Hf", 0.7258, 0.1617, 0.7185], ["Hf", 0.1168, 0.0725, 0.2154], ["Hf", 0.5232, 0.0348, 0.8696], ["Si", 0.1762, 0.3182, 0.6646], ["O", 0.1122, 0.3798, 0.9457], ["O", 0.2572, 0.2855, 0.7791], ["O", 0.2183, 0.4406, 0.5952], ["O", 0.1675, 0.665, 0.4868], ["O", 0.4493, 0.9923, 0.3769], ["O", 0.8513, 0.7172, 0.0077], ["Hf", 0.6558, 0.3486, 0.2701], ["Hf", 0.4265, 0.3252, 0.7879], ["O", 0.6383, 0.2822, 0.0545], ["O", 0.7518, 0.3242, 0.8629], ["Hf", 0.8333, 0.894, 0.2039], ["O", 0.3506, 0.0352, 0.8266], ["Si", 0.8763, 0.7454, 0.639], ["Si", 0.0957, 0.8402, 0.1622], ["O", 0.9923, 0.6706, 0.6678], ["O", 0.488, 0.2678, 0.1976], ["O", 0.7831, 0.6689, 0.5574], ["O", 0.3755, 0.5799, 0.5066]]}, "run_times": ["r²SCAN and HSE06 on the channel in our DFT code, 2 runs (3 to 12 atoms): 24 to 45 s each on 16 vCPUs (AMD EPYC, Intel Xeon).", "melt, quench and vibrations of the glass with PET-MAD, 6 runs (108 atoms): 848 to 2,033 s each on 4 vCPUs (AMD EPYC, Intel Xeon).", "r²SCAN relaxation of the glass in our DFT code, 6 runs (108 atoms): 125 to 521 s each on 16 vCPUs (AMD EPYC, Intel Xeon).", "levels of the glass in our DFT code, once with HSE06 and twice with dielectric-dependent PBE0, 6 runs (108 atoms): 339 to 556 s each on 16 vCPUs (AMD EPYC).", "melt and quench of the film with PET-MAD, 16 runs (138 atoms): 853 to 2,186 s each on 4 vCPUs (AMD EPYC, Intel Xeon).", "relaxation of the sheet on the film with PET-MAD and D3, 16 runs (174 atoms): 344 to 822 s each on 4 vCPUs (AMD EPYC).", "r²SCAN+rVV10 relaxation of the stack in our DFT code, 16 runs (174 atoms): 112 to 174 s each on 16 vCPUs (AMD EPYC)."]}